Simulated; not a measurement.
{"series": "Rh(111) | 4 atomic planes of Ti(0001) | another conductor", "what_changes": "that conductor, and with it the match of the lattices", "about": "These values are gathered from the members' own records, and the series may have further members that aren't given here. A pair of members is compared in the methods that have both. The methods disagree on it if two put it in opposite orders, each by more than any stated margin, and it's otherwise too close to tell if one is within that margin. Signs are counted likewise. A percentage is null where the mean size is within the margin. Agreement between methods doesn't show that they're right.", "quantities": [{"quantity": "the specific resistance at 300 K, in fΩ m²", "methods_and_checks": ["Landauer transmission at zero bias between perfect leads, by plane-wave DFT, with every method on one structure. The value is 1/G − (1/G₁ + 1/G₂)/2, where G₁ and G₂ are the ballistic conductances of the two leads alone. This method missed its lab check. On sharp joins of 27 pairs of elemental metals, the main method differed from the resistances measured in cold, mostly sputtered multilayers by a factor of 1.8 on average, with 16 too high, and several off by over threefold. A magnet counted by a quarter of the sum of its two spins' resistances. Without the 4 pairs that mix most in those samples the mean factor was 1.6. Where two pairs' measurements differ by over 75%, it ordered them rightly 83% of the time. Through a layer of h-BN it was many orders of magnitude under the one measurement, whose transferred sheet may not have been in clean contact. We found no usable measurement for a conducting liner, a residue or a compound's join."], "members": [{"member": "Rh(111)", "note": "16:13:16 cells of Rh:Ti:Rh, with their closest rows 14° apart and strains of up to 1.0%.", "r²SCAN": 2.45, "PBEsol": 2.12, "LAK": 2.81}, {"member": "Ru(0001)", "note": "16:13:16 cells of Ru:Ti:Rh, with their closest rows 14° apart and strains of up to 1.2%. Other forms, in r²SCAN: 2.09 (0.01 J/m² higher).", "r²SCAN": 2.11, "PBEsol": 1.88, "LAK": 2.35}], "agreement": {"margin": 0.02, "all methods": {"on_each_member's_sign": {"agree": 2, "disagree": 0}, "on_each_pair's_order": {"agree": 1, "disagree": 0}}, "PBEsol against r²SCAN": {"on_each_member's_sign": {"agree": 2, "disagree": 0}, "on_each_pair's_order": {"agree": 1, "disagree": 0}, "mean_difference": -0.28, "mean_absolute_difference_as_percent_of_the_mean_size": 12.3, "mean_absolute_difference_in_changes_between_members_as_percent_of_their_mean_size": 29.4}, "LAK against r²SCAN": {"on_each_member's_sign": {"agree": 2, "disagree": 0}, "on_each_pair's_order": {"agree": 1, "disagree": 0}, "mean_difference": 0.3, "mean_absolute_difference_as_percent_of_the_mean_size": 13.2, "mean_absolute_difference_in_changes_between_members_as_percent_of_their_mean_size": 35.3}}}, {"quantity": "the work of adhesion (the least, where several interfaces were parted), in J/m²", "methods_and_checks": ["Plane-wave DFT, at 0 K, with the other methods as single points. Works of adhesion missed our lab check, on 12 similar pairs, nearly all with Cu. Clean cells at 0 K differed from the measurements, most of which were made hot, by 99% of their size on average (10 too high)."], "members": [{"member": "Rh(111)", "note": "16:13:16 cells of Rh:Ti:Rh, with their closest rows 14° apart and strains of up to 1.0%.", "r²SCAN": 5.43, "PBEsol": 5.7, "RPBE": 4.68}, {"member": "Ru(0001)", "note": "16:13:16 cells of Ru:Ti:Rh, with their closest rows 14° apart and strains of up to 1.2%.", "r²SCAN": 4.99, "PBEsol": 5.29, "RPBE": 4.33}], "agreement": {"margin": 0.05, "all methods": {"on_each_member's_sign": {"agree": 2, "disagree": 0}, "on_each_pair's_order": {"agree": 1, "disagree": 0}}, "PBEsol against r²SCAN": {"on_each_member's_sign": {"agree": 2, "disagree": 0}, "on_each_pair's_order": {"agree": 1, "disagree": 0}, "mean_difference": 0.285, "mean_absolute_difference_as_percent_of_the_mean_size": 5.5, "mean_absolute_difference_in_changes_between_members_as_percent_of_their_mean_size": 6.8}, "RPBE against r²SCAN": {"on_each_member's_sign": {"agree": 2, "disagree": 0}, "on_each_pair's_order": {"agree": 1, "disagree": 0}, "mean_difference": -0.705, "mean_absolute_difference_as_percent_of_the_mean_size": 13.5, "mean_absolute_difference_in_changes_between_members_as_percent_of_their_mean_size": 20.5}}}]}